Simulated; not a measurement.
{"material": "amorphous Ga₀.₉Lu₀.₁O₁.₅ on 4H-SiC", "family": "amorphous insulators on GaN and silicon carbide", "design": {"channel": "4H-SiC", "host": "Ga", "guest": "Lu", "share": 0.1, "nitrogen": 0}, "what": "one periodic stack of amorphous Ga₀.₉Lu₀.₁O₁.₅ and 4H-SiC(0001), with two interfaces", "formula": "Ga40Lu4C120H24O78Si120", "method": "Quenched from the melt with the learned potential PET-MAD, and partly relaxed in r²SCAN with the channel's inner planes held. The barriers use this stack's line-up, HSE06 edges for the channel, and dielectric-dependent PBE0 edges for the vibrating glass. The channel is two mirrored halves, whose backs are capped with hydrogen and face each other across a gap.", "check_against_measurements": {"summary": "Barriers for holes were compared with 18 photoemission values from three groups, mostly of simple oxides on GaN. A change of insulator within one group's values was 0.63 eV off, against 1.03 eV for predicting no change, but among the metal oxides alone it was hardly better than predicting no change. Barriers for electrons failed the same check (1.6 eV off, no better than no change), and oxynitrides, the interface's own dipole and the other properties are unchecked.", "properties": {"barrier for holes": {"bar": "missed, with an error in a change of 0.63 eV, where 0.5 was allowed and predicting no change gives 1.03", "least_change_taken_as_resolved": "0.65 eV"}}, "failed": {"barrier for electrons": "an error in a change of 1.63 eV, against a bar of 0.50 and 1.60 for predicting no change"}}, "known_limit": "Against 12 measured cases on GaN and SiC, ten of this method's conduction edges were within about 0.8 eV, as often high as low. MgO's was about 3 eV too low, and that of an oxide of Al and Ti 1.5 eV too high. So a change in the barrier for electrons between insulators was no better than predicting none.", "caveats": ["By our own rule, a cell is partly crystallised if its cations' strongest Bragg peak is over half a perfect crystal's. Glassy ones have 0.15 to 0.4 of it, and some lie between.", "The hybrid's gaps of these glasses can miss those of real films by about 2 eV either way. Silica's is 9.9 eV against a measured 8.9 (Afanas'ev and Stesmans, 2000), and MgO's barriers on GaN are 2.3 eV for holes and 0.1 for electrons, against a measured 1.2 and 2.8 (Supardan and colleagues, 2019)."], "quench_ps": 14.1, "partly_crystallised": false, "strongest_bragg_peak_of_the_cations": 0.217, "barriers_ev": {"electrons": -0.912, "holes": 2.471}, "r2scan_gap_at_one_k_point_ev": 2.012, "largest_force_left_ev_angstrom": 0.102, "structure_from_learned_potential": {"lattice_angstrom": [[9.228, 5.328, 0.0], [-9.228, 5.328, 0.0], [0.0, 0.0, 45.366]], "sites_fractional": [["Si", 0.997, 0.499, 0.6042], ["Si", 0.1631, 0.8341, 0.604], ["Si", 0.9994, 0.0017, 0.6042], ["Si", 0.1625, 0.3334, 0.6042], ["Si", 0.3318, 0.6703, 0.6055], ["Si", 0.3312, 0.1669, 0.6032], ["Si", 0.4959, 0.4984, 0.6044], ["Si", 0.6625, 0.8333, 0.6051], ["Si", 0.4982, 0.0007, 0.6037], ["Si", 0.6634, 0.3336, 0.6042], ["Si", 0.8326, 0.6705, 0.6051], ["Si", 0.8314, 0.1684, 0.6049], ["C", 0.1643, 0.6678, 0.5909], ["C", 0.3307, 0.9993, 0.5902], ["C", 0.1649, 0.1679, 0.59], ["C", 0.3298, 0.5019, 0.5911], ["C", 0.4982, 0.834, 0.5904], ["C", 0.497, 0.3328, 0.5898], ["C", 0.6651, 0.6676, 0.5908], ["C", 0.8312, 0.9997, 0.5913], ["C", 0.6644, 0.1668, 0.5903], ["C", 0.8317, 0.5026, 0.591], ["C", 0.9985, 0.8348, 0.5903], ["C", 0.9975, 0.3339, 0.5899], ["Si", 0.1664, 0.6668, 0.549], ["Si", 0.3329, 0.9997, 0.5485], ["Si", 0.1663, 0.167, 0.5486], ["Si", 0.3326, 0.5006, 0.5492], ["Si", 0.4998, 0.8332, 0.5488], ["Si", 0.4995, 0.3332, 0.5486], ["Si", 0.6666, 0.667, 0.5491], ["Si", 0.8328, 0.9998, 0.5492], ["Si", 0.6664, 0.1667, 0.5488], ["Si", 0.833, 0.5006, 0.5491], ["Si", 0.9995, 0.8334, 0.5487], ["Si", 0.9995, 0.3334, 0.5487], ["C", 0.1667, 0.5, 0.5348], ["C", 0.3333, 0.8333, 0.5348], ["C", 0.1667, 1.0, 0.5348], ["C", 0.3333, 0.3333, 0.5348], ["C", 0.5, 0.6667, 0.5348], ["C", 0.5, 0.1667, 0.5348], ["C", 0.6667, 0.5, 0.5348], ["C", 0.8333, 0.8333, 0.5348], ["C", 0.6667, 1.0, 0.5348], ["C", 0.8333, 0.3333, 0.5348], ["C", 0.0, 0.6667, 0.5348], ["C", 0.0, 0.1667, 0.5348], ["Si", 0.1667, 0.5, 0.4931], ["Si", 0.3333, 0.8333, 0.4931], ["Si", 0.1667, 1.0, 0.4931], ["Si", 0.3333, 0.3333, 0.4931], ["Si", 0.5, 0.6667, 0.4931], ["Si", 0.5, 0.1667, 0.4931], ["Si", 0.6667, 0.5, 0.4931], ["Si", 0.8333, 0.8333, 0.4931], ["Si", 0.6667, 1.0, 0.4931], ["Si", 0.8333, 0.3333, 0.4931], ["Si", 0.0, 0.6667, 0.4931], ["Si", 0.0, 0.1667, 0.4931], ["C", 0.1667, 0.6667, 0.4792], ["C", 0.3333, 0.0, 0.4792], ["C", 0.1667, 0.1667, 0.4792], ["C", 0.3333, 0.5, 0.4792], ["C", 0.5, 0.8333, 0.4792], ["C", 0.5, 0.3333, 0.4792], ["C", 0.6667, 0.6667, 0.4792], ["C", 0.8333, 0.0, 0.4792], ["C", 0.6667, 0.1667, 0.4792], ["C", 0.8333, 0.5, 0.4792], ["C", 0.0, 0.8333, 0.4792], ["C", 0.0, 0.3333, 0.4792], ["Si", 0.1667, 0.6667, 0.4376], ["Si", 0.3333, 0.0, 0.4376], ["Si", 0.1667, 0.1667, 0.4376], ["Si", 0.3333, 0.5, 0.4376], ["Si", 0.5, 0.8333, 0.4376], ["Si", 0.5, 0.3333, 0.4376], ["Si", 0.6667, 0.6667, 0.4376], ["Si", 0.8333, 0.0, 0.4376], ["Si", 0.6667, 0.1667, 0.4376], ["Si", 0.8333, 0.5, 0.4376], ["Si", 0.0, 0.8333, 0.4376], ["Si", 0.0, 0.3333, 0.4376], ["C", 1.0, 0.5, 0.4238], ["C", 0.1667, 0.8333, 0.4238], ["C", 0.0, 0.0, 0.4238], ["C", 0.1667, 0.3333, 0.4238], ["C", 0.3333, 0.6667, 0.4238], ["C", 0.3333, 0.1667, 0.4238], ["C", 0.5, 0.5, 0.4238], ["C", 0.6667, 0.8333, 0.4238], ["C", 0.5, 1.0, 0.4238], ["C", 0.6667, 0.3333, 0.4238], ["C", 0.8333, 0.6667, 0.4238], ["C", 0.8333, 0.1667, 0.4238], ["Si", 1.0, 0.5, 0.3821], ["Si", 0.1667, 0.8333, 0.3821], ["Si", 0.0, 0.0, 0.3821], ["Si", 0.1667, 0.3333, 0.3821], ["Si", 0.3333, 0.6667, 0.3821], ["Si", 0.3333, 0.1667, 0.3821], ["Si", 0.5, 0.5, 0.3821], ["Si", 0.6667, 0.8333, 0.3821], ["Si", 0.5, 1.0, 0.3821], ["Si", 0.6667, 0.3333, 0.3821], ["Si", 0.8333, 0.6667, 0.3821], ["Si", 0.8333, 0.1667, 0.3821], ["C", 0.1667, 0.6667, 0.3682], ["C", 0.3333, 0.0, 0.3682], ["C", 0.1667, 0.1667, 0.3682], ["C", 0.3333, 0.5, 0.3682], ["C", 0.5, 0.8333, 0.3682], ["C", 0.5, 0.3333, 0.3682], ["C", 0.6667, 0.6667, 0.3682], ["C", 0.8333, 0.0, 0.3682], ["C", 0.6667, 0.1667, 0.3682], ["C", 0.8333, 0.5, 0.3682], ["C", 0.0, 0.8333, 0.3682], ["C", 0.0, 0.3333, 0.3682], ["H", 0.1667, 0.6667, 0.3446], ["H", 0.3333, 0.0, 0.3446], ["H", 0.1667, 0.1667, 0.3446], ["H", 0.3333, 0.5, 0.3446], ["H", 0.5, 0.8333, 0.3446], ["H", 0.5, 0.3333, 0.3446], ["H", 0.6667, 0.6667, 0.3446], ["H", 0.8333, 0.0, 0.3446], ["H", 0.6667, 0.1667, 0.3446], ["H", 0.8333, 0.5, 0.3446], ["H", 0.0, 0.8333, 0.3446], ["H", 0.0, 0.3333, 0.3446], ["Si", 0.999, 0.5032, 0.9986], ["Si", 0.1673, 0.8335, 0.002], ["Si", 0.0021, 0.0022, 0.0007], ["Si", 0.169, 0.3359, 0.9995], ["Si", 0.3301, 0.6652, 0.001], ["Si", 0.3378, 0.1677, 0.0014], ["Si", 0.501, 0.5012, 0.9991], ["Si", 0.6635, 0.8327, 0.9991], ["Si", 0.501, 0.9969, 0.0012], ["Si", 0.6674, 0.3322, 0.0], ["Si", 0.8328, 0.668, 0.9995], ["Si", 0.8355, 0.1674, 0.9986], ["C", 0.1645, 0.666, 0.0142], ["C", 0.3346, 0.9997, 0.0148], ["C", 0.1695, 0.1682, 0.0139], ["C", 0.3339, 0.5006, 0.0137], ["C", 0.4979, 0.8307, 0.0145], ["C", 0.5019, 0.3344, 0.0139], ["C", 0.667, 0.668, 0.0134], ["C", 0.8339, 1.0, 0.0129], ["C", 0.6685, 0.1656, 0.0136], ["C", 0.8329, 0.5003, 0.0132], ["C", 0.0007, 0.8351, 0.0139], ["C", 0.0006, 0.3361, 0.0128], ["Si", 0.166, 0.6661, 0.0558], ["Si", 0.3336, 1.0, 0.0561], ["Si", 0.1672, 0.1671, 0.0556], ["Si", 0.3335, 0.5, 0.0553], ["Si", 0.4997, 0.8327, 0.0558], ["Si", 0.5004, 0.3338, 0.0555], ["Si", 0.6666, 0.6669, 0.0551], ["Si", 0.8333, 0.9999, 0.0551], ["Si", 0.6675, 0.1667, 0.0553], ["Si", 0.8332, 0.4998, 0.0551], ["Si", 0.9998, 0.8337, 0.0557], ["Si", 0.9998, 0.334, 0.0548], ["C", 0.1667, 0.5, 0.0693], ["C", 0.3333, 0.8333, 0.0693], ["C", 0.1667, 1.0, 0.0693], ["C", 0.3333, 0.3333, 0.0693], ["C", 0.5, 0.6667, 0.0693], ["C", 0.5, 0.1667, 0.0693], ["C", 0.6667, 0.5, 0.0693], ["C", 0.8333, 0.8333, 0.0693], ["C", 0.6667, 1.0, 0.0693], ["C", 0.8333, 0.3333, 0.0693], ["C", 0.0, 0.6667, 0.0693], ["C", 0.0, 0.1667, 0.0693], ["Si", 0.1667, 0.5, 0.111], ["Si", 0.3333, 0.8333, 0.111], ["Si", 0.1667, 1.0, 0.111], ["Si", 0.3333, 0.3333, 0.111], ["Si", 0.5, 0.6667, 0.111], ["Si", 0.5, 0.1667, 0.111], ["Si", 0.6667, 0.5, 0.111], ["Si", 0.8333, 0.8333, 0.111], ["Si", 0.6667, 1.0, 0.111], ["Si", 0.8333, 0.3333, 0.111], ["Si", 0.0, 0.6667, 0.111], ["Si", 0.0, 0.1667, 0.111], ["C", 0.1667, 0.6667, 0.1249], ["C", 0.3333, 0.0, 0.1249], ["C", 0.1667, 0.1667, 0.1249], ["C", 0.3333, 0.5, 0.1249], ["C", 0.5, 0.8333, 0.1249], ["C", 0.5, 0.3333, 0.1249], ["C", 0.6667, 0.6667, 0.1249], ["C", 0.8333, 0.0, 0.1249], ["C", 0.6667, 0.1667, 0.1249], ["C", 0.8333, 0.5, 0.1249], ["C", 0.0, 0.8333, 0.1249], ["C", 0.0, 0.3333, 0.1249], ["Si", 0.1667, 0.6667, 0.1665], ["Si", 0.3333, 0.0, 0.1665], ["Si", 0.1667, 0.1667, 0.1665], ["Si", 0.3333, 0.5, 0.1665], ["Si", 0.5, 0.8333, 0.1665], ["Si", 0.5, 0.3333, 0.1665], ["Si", 0.6667, 0.6667, 0.1665], ["Si", 0.8333, 0.0, 0.1665], ["Si", 0.6667, 0.1667, 0.1665], ["Si", 0.8333, 0.5, 0.1665], ["Si", 0.0, 0.8333, 0.1665], ["Si", 0.0, 0.3333, 0.1665], ["C", 1.0, 0.5, 0.1803], ["C", 0.1667, 0.8333, 0.1803], ["C", 0.0, 0.0, 0.1803], ["C", 0.1667, 0.3333, 0.1803], ["C", 0.3333, 0.6667, 0.1803], ["C", 0.3333, 0.1667, 0.1803], ["C", 0.5, 0.5, 0.1803], ["C", 0.6667, 0.8333, 0.1803], ["C", 0.5, 1.0, 0.1803], ["C", 0.6667, 0.3333, 0.1803], ["C", 0.8333, 0.6667, 0.1803], ["C", 0.8333, 0.1667, 0.1803], ["Si", 1.0, 0.5, 0.222], ["Si", 0.1667, 0.8333, 0.222], ["Si", 0.0, 0.0, 0.222], ["Si", 0.1667, 0.3333, 0.222], ["Si", 0.3333, 0.6667, 0.222], ["Si", 0.3333, 0.1667, 0.222], ["Si", 0.5, 0.5, 0.222], ["Si", 0.6667, 0.8333, 0.222], ["Si", 0.5, 1.0, 0.222], ["Si", 0.6667, 0.3333, 0.222], ["Si", 0.8333, 0.6667, 0.222], ["Si", 0.8333, 0.1667, 0.222], ["C", 0.1667, 0.6667, 0.2359], ["C", 0.3333, 0.0, 0.2359], ["C", 0.1667, 0.1667, 0.2359], ["C", 0.3333, 0.5, 0.2359], ["C", 0.5, 0.8333, 0.2359], ["C", 0.5, 0.3333, 0.2359], ["C", 0.6667, 0.6667, 0.2359], ["C", 0.8333, 0.0, 0.2359], ["C", 0.6667, 0.1667, 0.2359], ["C", 0.8333, 0.5, 0.2359], ["C", 0.0, 0.8333, 0.2359], ["C", 0.0, 0.3333, 0.2359], ["H", 0.1667, 0.6667, 0.2595], ["H", 0.3333, 0.0, 0.2595], ["H", 0.1667, 0.1667, 0.2595], ["H", 0.3333, 0.5, 0.2595], ["H", 0.5, 0.8333, 0.2595], ["H", 0.5, 0.3333, 0.2595], ["H", 0.6667, 0.6667, 0.2595], ["H", 0.8333, 0.0, 0.2595], ["H", 0.6667, 0.1667, 0.2595], ["H", 0.8333, 0.5, 0.2595], ["H", 0.0, 0.8333, 0.2595], ["H", 0.0, 0.3333, 0.2595], ["O", 0.0254, 0.6531, 0.9124], ["O", 0.0204, 0.0172, 0.9633], ["O", 0.8519, 0.8535, 0.6921], ["O", 0.1579, 0.839, 0.6415], ["Ga", 0.5128, 0.5387, 0.835], ["O", 0.2226, 0.0261, 0.91], ["Ga", 0.3375, 0.0117, 0.6628], ["Ga", 0.6499, 0.3102, 0.6777], ["O", 0.8669, 0.3492, 0.8027], ["O", 0.7175, 0.2208, 0.855], ["O", 0.358, 0.5534, 0.7424], ["O", 0.8357, 0.1759, 0.6402], ["O", 0.9835, 0.8273, 0.8499], ["O", 0.1957, 0.4067, 0.8027], ["Ga", 0.8945, 0.3939, 0.8439], ["O", 0.0748, 0.585, 0.8387], ["Ga", 0.9927, 0.8446, 0.666], ["Ga", 0.2963, 0.1551, 0.7162], ["O", 0.6682, 0.4788, 0.6944], ["O", 0.3495, 0.8641, 0.6879], ["O", 0.3507, 0.811, 0.9175], ["O", 0.8162, 0.3091, 0.6907], ["O", 0.5288, 0.2233, 0.7883], ["Ga", 0.1833, 0.9768, 0.846], ["Ga", 0.4269, 0.2056, 0.8204], ["O", 0.6945, 0.495, 0.9153], ["O", 0.5147, 0.3754, 0.8421], ["Ga", 0.6724, 0.0395, 0.8445], ["Ga", 0.211, 0.5331, 0.8351], ["Ga", 0.8288, 0.8452, 0.8392], ["O", 0.9539, 0.1254, 0.7931], ["O", 0.9888, 0.7028, 0.6989], ["O", 0.1058, 0.469, 0.6908], ["Ga", 0.5023, 0.8433, 0.6645], ["O", 0.4969, 0.6964, 0.6917], ["O", 0.839, 0.6748, 0.964], ["Ga", 0.86, 0.2979, 0.7288], ["O", 0.5205, 0.6783, 0.9137], ["O", 0.3333, 0.6906, 0.6416], ["Ga", 0.7075, 0.2815, 0.7777], ["Ga", 0.3575, 0.5361, 0.7814], ["O", 0.8467, 0.1667, 0.9625], ["O", 0.2113, 0.8403, 0.8675], ["O", 0.1599, 0.1386, 0.8589], ["O", 0.4997, 0.9925, 0.9649], ["O", 0.426, 0.8591, 0.7474], ["O", 0.796, 0.6786, 0.7452], ["Ga", 0.6915, 0.6896, 0.7761], ["O", 0.4821, 0.1502, 0.6911], ["O", 0.029, 0.3524, 0.7482], ["O", 0.6463, 0.834, 0.9637], ["O", 0.812, 0.8415, 0.7993], ["Ga", 0.4874, 0.741, 0.7295], ["O", 0.4217, 0.3519, 0.9025], ["Ga", 0.1763, 0.6949, 0.9393], ["O", 0.1662, 0.3293, 0.9638], ["Ga", 0.5189, 0.157, 0.9462], ["Ga", 0.5348, 0.5139, 0.9256], ["O", 0.1463, 0.3167, 0.6404], ["O", 0.6606, 0.3368, 0.6392], ["O", 0.3048, 0.2934, 0.6908], ["Ga", 0.0204, 0.6782, 0.8684], ["O", 0.311, 0.9011, 0.8022], ["O", 0.3179, 0.1524, 0.6395], ["O", 0.3178, 0.6707, 0.9645], ["Ga", 0.1713, 0.9973, 0.9472], ["O", 0.6343, 0.984, 0.8049], ["Lu", 0.6379, 0.6356, 0.6691], ["O", 0.3668, 0.0647, 0.7398], ["O", 0.1675, 0.8373, 0.9649], ["O", 0.8359, 0.5033, 0.8656], ["O", 0.228, 0.0913, 0.8047], ["O", 0.5285, 0.5374, 0.7937], ["O", 0.6351, 0.9794, 0.6979], ["O", 0.4852, 0.993, 0.6402], ["O", 0.6632, 0.3226, 0.9638], ["O", 0.8412, 0.6937, 0.6416], ["Ga", 0.2642, 0.979, 0.7731], ["O", 0.0762, 0.9262, 0.7593], ["Ga", 0.7678, 0.9962, 0.7735], ["Lu", 0.1955, 0.3748, 0.7173], ["O", 0.9977, 0.1809, 0.6889], ["Ga", 0.8611, 0.5618, 0.9369], ["Ga", 0.0953, 0.0998, 0.7756], ["O", 0.6208, 0.8008, 0.7599], ["Ga", 0.8237, 0.5588, 0.7191], ["O", 0.8305, 0.0108, 0.8551], ["Ga", 0.4787, 0.0017, 0.7174], ["Ga", 0.0085, 0.1853, 0.9451], ["Ga", 0.974, 0.3231, 0.6635], ["Ga", 0.5062, 0.7269, 0.8756], ["O", 0.3674, 0.5531, 0.8571], ["O", 0.2169, 0.2204, 0.7472], ["O", 0.6477, 0.8278, 0.6415], ["Ga", 0.4468, 0.8593, 0.79], ["O", 0.4933, 0.4977, 0.9641], ["O", 0.7289, 0.144, 0.754], ["Lu", 0.6134, 0.3307, 0.8794], ["O", 0.5215, 0.9034, 0.8683], ["O", 0.5247, 0.1312, 0.9074], ["O", 0.0611, 0.1866, 0.907], ["Ga", 0.9332, 0.8602, 0.7306], ["Ga", 0.1659, 0.1742, 0.6622], ["Ga", 0.0094, 0.3185, 0.7878], ["O", 0.4942, 0.4957, 0.6396], ["O", 0.3449, 0.1514, 0.9645], ["Ga", 0.4874, 0.7953, 0.9418], ["O", 0.3731, 0.6785, 0.8063], ["O", 0.0137, 0.004, 0.6408], ["Ga", 0.8261, 0.0179, 0.6993], ["O", 0.7962, 0.4169, 0.7459], ["O", 0.0043, 0.5296, 0.9621], ["O", 0.8811, 0.0024, 0.7393], ["O", 0.0358, 0.3409, 0.8528], ["O", 0.6488, 0.7058, 0.854], ["Ga", 0.2456, 0.1985, 0.8959], ["Lu", 0.1515, 0.6619, 0.6725], ["Ga", 0.3851, 0.9576, 0.8869], ["O", 0.3933, 0.1, 0.8549], ["O", 0.0037, 0.4962, 0.6403], ["O", 0.1699, 0.0081, 0.6868], ["Ga", 0.0061, 0.1692, 0.8658]]}, "structure_after_r2scan": {"lattice_angstrom": [[9.228, 5.328, 0.0], [-9.228, 5.328, 0.0], [0.0, 0.0, 45.366]], "sites_fractional": [["Si", 0.9983, 0.4978, 0.6042], ["Si", 0.1641, 0.8329, 0.6036], ["Si", 0.0006, 0.0015, 0.6037], ["Si", 0.1636, 0.3322, 0.604], ["Si", 0.3325, 0.6688, 0.6052], ["Si", 0.3328, 0.1659, 0.6029], ["Si", 0.4974, 0.4974, 0.6042], ["Si", 0.6638, 0.8321, 0.6047], ["Si", 0.4998, 0.9995, 0.6033], ["Si", 0.6648, 0.3325, 0.6041], ["Si", 0.8339, 0.6692, 0.6045], ["Si", 0.8326, 0.1676, 0.6046], ["C", 0.1651, 0.6667, 0.5909], ["C", 0.3321, 0.9984, 0.5902], ["C", 0.1665, 0.1675, 0.5899], ["C", 0.3309, 0.5007, 0.5912], ["C", 0.4992, 0.8329, 0.5902], ["C", 0.4984, 0.332, 0.5898], ["C", 0.6661, 0.6666, 0.5907], ["C", 0.8321, 0.9991, 0.5912], ["C", 0.6656, 0.166, 0.5902], ["C", 0.8329, 0.5013, 0.591], ["C", 0.9997, 0.8344, 0.5902], ["C", 0.9989, 0.3332, 0.5899], ["Si", 0.1664, 0.6665, 0.5489], ["Si", 0.3331, 0.9995, 0.5484], ["Si", 0.1666, 0.167, 0.5485], ["Si", 0.3326, 0.5003, 0.5491], ["Si", 0.5, 0.833, 0.5487], ["Si", 0.4997, 0.333, 0.5486], ["Si", 0.6667, 0.6667, 0.549], ["Si", 0.8329, 0.9996, 0.5491], ["Si", 0.6665, 0.1664, 0.5488], ["Si", 0.8332, 0.5003, 0.549], ["Si", 0.9997, 0.8333, 0.5485], ["Si", 0.9998, 0.3333, 0.5486], ["C", 0.1667, 0.5, 0.5348], ["C", 0.3333, 0.8333, 0.5348], ["C", 0.1667, 1.0, 0.5348], ["C", 0.3333, 0.3333, 0.5348], ["C", 0.5, 0.6667, 0.5348], ["C", 0.5, 0.1667, 0.5348], ["C", 0.6667, 0.5, 0.5348], ["C", 0.8333, 0.8333, 0.5348], ["C", 0.6667, 1.0, 0.5348], ["C", 0.8333, 0.3333, 0.5348], ["C", 0.0, 0.6667, 0.5348], ["C", 0.0, 0.1667, 0.5348], ["Si", 0.1667, 0.5, 0.4931], ["Si", 0.3333, 0.8333, 0.4931], ["Si", 0.1667, 1.0, 0.4931], ["Si", 0.3333, 0.3333, 0.4931], ["Si", 0.5, 0.6667, 0.4931], ["Si", 0.5, 0.1667, 0.4931], ["Si", 0.6667, 0.5, 0.4931], ["Si", 0.8333, 0.8333, 0.4931], ["Si", 0.6667, 1.0, 0.4931], ["Si", 0.8333, 0.3333, 0.4931], ["Si", 0.0, 0.6667, 0.4931], ["Si", 0.0, 0.1667, 0.4931], ["C", 0.1667, 0.6667, 0.4792], ["C", 0.3333, 0.0, 0.4792], ["C", 0.1667, 0.1667, 0.4792], ["C", 0.3333, 0.5, 0.4792], ["C", 0.5, 0.8333, 0.4792], ["C", 0.5, 0.3333, 0.4792], ["C", 0.6667, 0.6667, 0.4792], ["C", 0.8333, 0.0, 0.4792], ["C", 0.6667, 0.1667, 0.4792], ["C", 0.8333, 0.5, 0.4792], ["C", 0.0, 0.8333, 0.4792], ["C", 0.0, 0.3333, 0.4792], ["Si", 0.1667, 0.6667, 0.4376], ["Si", 0.3333, 0.0, 0.4376], ["Si", 0.1667, 0.1667, 0.4376], ["Si", 0.3333, 0.5, 0.4376], ["Si", 0.5, 0.8333, 0.4376], ["Si", 0.5, 0.3333, 0.4376], ["Si", 0.6667, 0.6667, 0.4376], ["Si", 0.8333, 0.0, 0.4376], ["Si", 0.6667, 0.1667, 0.4376], ["Si", 0.8333, 0.5, 0.4376], ["Si", 0.0, 0.8333, 0.4376], ["Si", 0.0, 0.3333, 0.4376], ["C", 1.0, 0.5, 0.4238], ["C", 0.1667, 0.8333, 0.4238], ["C", 0.0, 0.0, 0.4238], ["C", 0.1667, 0.3333, 0.4238], ["C", 0.3333, 0.6667, 0.4238], ["C", 0.3333, 0.1667, 0.4238], ["C", 0.5, 0.5, 0.4238], ["C", 0.6667, 0.8333, 0.4238], ["C", 0.5, 1.0, 0.4238], ["C", 0.6667, 0.3333, 0.4238], ["C", 0.8333, 0.6667, 0.4238], ["C", 0.8333, 0.1667, 0.4238], ["Si", 1.0, 0.5, 0.3821], ["Si", 0.1667, 0.8333, 0.3821], ["Si", 0.0, 0.0, 0.3821], ["Si", 0.1667, 0.3333, 0.3821], ["Si", 0.3333, 0.6667, 0.3821], ["Si", 0.3333, 0.1667, 0.3821], ["Si", 0.5, 0.5, 0.3821], ["Si", 0.6667, 0.8333, 0.3821], ["Si", 0.5, 1.0, 0.3821], ["Si", 0.6667, 0.3333, 0.3821], ["Si", 0.8333, 0.6667, 0.3821], ["Si", 0.8333, 0.1667, 0.3821], ["C", 0.1667, 0.6667, 0.3682], ["C", 0.3333, 0.0, 0.3682], ["C", 0.1667, 0.1667, 0.3682], ["C", 0.3333, 0.5, 0.3682], ["C", 0.5, 0.8333, 0.3682], ["C", 0.5, 0.3333, 0.3682], ["C", 0.6667, 0.6667, 0.3682], ["C", 0.8333, 0.0, 0.3682], ["C", 0.6667, 0.1667, 0.3682], ["C", 0.8333, 0.5, 0.3682], ["C", 0.0, 0.8333, 0.3682], ["C", 0.0, 0.3333, 0.3682], ["H", 0.1667, 0.6667, 0.3446], ["H", 0.3333, 0.0, 0.3446], ["H", 0.1667, 0.1667, 0.3446], ["H", 0.3333, 0.5, 0.3446], ["H", 0.5, 0.8333, 0.3446], ["H", 0.5, 0.3333, 0.3446], ["H", 0.6667, 0.6667, 0.3446], ["H", 0.8333, 0.0, 0.3446], ["H", 0.6667, 0.1667, 0.3446], ["H", 0.8333, 0.5, 0.3446], ["H", 0.0, 0.8333, 0.3446], ["H", 0.0, 0.3333, 0.3446], ["Si", 0.9992, 0.5021, 0.9987], ["Si", 0.1677, 0.8327, 0.0019], ["Si", 0.0019, 0.0013, 0.0006], ["Si", 0.1693, 0.3351, 0.9995], ["Si", 0.3305, 0.6643, 0.0011], ["Si", 0.3379, 0.1671, 0.0013], ["Si", 0.5014, 0.5006, 0.9991], ["Si", 0.6643, 0.8323, 0.9992], ["Si", 0.501, 0.9962, 0.0012], ["Si", 0.6672, 0.3314, 0.9999], ["Si", 0.8329, 0.6672, 0.9992], ["Si", 0.8357, 0.1668, 0.9984], ["C", 0.1651, 0.6654, 0.0141], ["C", 0.3347, 0.999, 0.0147], ["C", 0.1695, 0.1674, 0.0137], ["C", 0.3344, 0.5, 0.0136], ["C", 0.4983, 0.8302, 0.0144], ["C", 0.502, 0.3341, 0.0138], ["C", 0.6675, 0.6675, 0.0133], ["C", 0.8341, 0.9995, 0.0129], ["C", 0.6686, 0.1651, 0.0134], ["C", 0.8328, 0.4996, 0.0131], ["C", 0.0009, 0.8342, 0.0136], ["C", 0.0009, 0.3354, 0.0127], ["Si", 0.166, 0.666, 0.0557], ["Si", 0.3336, 0.9997, 0.056], ["Si", 0.1673, 0.167, 0.0555], ["Si", 0.3335, 0.4999, 0.0553], ["Si", 0.4997, 0.8325, 0.0557], ["Si", 0.5004, 0.3337, 0.0554], ["Si", 0.6667, 0.6668, 0.055], ["Si", 0.8333, 0.9998, 0.055], ["Si", 0.6676, 0.1665, 0.0552], ["Si", 0.833, 0.4995, 0.055], ["Si", 0.9997, 0.8336, 0.0555], ["Si", 0.9998, 0.3339, 0.0548], ["C", 0.1667, 0.5, 0.0693], ["C", 0.3333, 0.8333, 0.0693], ["C", 0.1667, 1.0, 0.0693], ["C", 0.3333, 0.3333, 0.0693], ["C", 0.5, 0.6667, 0.0693], ["C", 0.5, 0.1667, 0.0693], ["C", 0.6667, 0.5, 0.0693], ["C", 0.8333, 0.8333, 0.0693], ["C", 0.6667, 1.0, 0.0693], ["C", 0.8333, 0.3333, 0.0693], ["C", 0.0, 0.6667, 0.0693], ["C", 0.0, 0.1667, 0.0693], ["Si", 0.1667, 0.5, 0.111], ["Si", 0.3333, 0.8333, 0.111], ["Si", 0.1667, 1.0, 0.111], ["Si", 0.3333, 0.3333, 0.111], ["Si", 0.5, 0.6667, 0.111], ["Si", 0.5, 0.1667, 0.111], ["Si", 0.6667, 0.5, 0.111], ["Si", 0.8333, 0.8333, 0.111], ["Si", 0.6667, 1.0, 0.111], ["Si", 0.8333, 0.3333, 0.111], ["Si", 0.0, 0.6667, 0.111], ["Si", 0.0, 0.1667, 0.111], ["C", 0.1667, 0.6667, 0.1249], ["C", 0.3333, 0.0, 0.1249], ["C", 0.1667, 0.1667, 0.1249], ["C", 0.3333, 0.5, 0.1249], ["C", 0.5, 0.8333, 0.1249], ["C", 0.5, 0.3333, 0.1249], ["C", 0.6667, 0.6667, 0.1249], ["C", 0.8333, 0.0, 0.1249], ["C", 0.6667, 0.1667, 0.1249], ["C", 0.8333, 0.5, 0.1249], ["C", 0.0, 0.8333, 0.1249], ["C", 0.0, 0.3333, 0.1249], ["Si", 0.1667, 0.6667, 0.1665], ["Si", 0.3333, 0.0, 0.1665], ["Si", 0.1667, 0.1667, 0.1665], ["Si", 0.3333, 0.5, 0.1665], ["Si", 0.5, 0.8333, 0.1665], ["Si", 0.5, 0.3333, 0.1665], ["Si", 0.6667, 0.6667, 0.1665], ["Si", 0.8333, 0.0, 0.1665], ["Si", 0.6667, 0.1667, 0.1665], ["Si", 0.8333, 0.5, 0.1665], ["Si", 0.0, 0.8333, 0.1665], ["Si", 0.0, 0.3333, 0.1665], ["C", 1.0, 0.5, 0.1803], ["C", 0.1667, 0.8333, 0.1803], ["C", 0.0, 0.0, 0.1803], ["C", 0.1667, 0.3333, 0.1803], ["C", 0.3333, 0.6667, 0.1803], ["C", 0.3333, 0.1667, 0.1803], ["C", 0.5, 0.5, 0.1803], ["C", 0.6667, 0.8333, 0.1803], ["C", 0.5, 1.0, 0.1803], ["C", 0.6667, 0.3333, 0.1803], ["C", 0.8333, 0.6667, 0.1803], ["C", 0.8333, 0.1667, 0.1803], ["Si", 1.0, 0.5, 0.222], ["Si", 0.1667, 0.8333, 0.222], ["Si", 0.0, 0.0, 0.222], ["Si", 0.1667, 0.3333, 0.222], ["Si", 0.3333, 0.6667, 0.222], ["Si", 0.3333, 0.1667, 0.222], ["Si", 0.5, 0.5, 0.222], ["Si", 0.6667, 0.8333, 0.222], ["Si", 0.5, 1.0, 0.222], ["Si", 0.6667, 0.3333, 0.222], ["Si", 0.8333, 0.6667, 0.222], ["Si", 0.8333, 0.1667, 0.222], ["C", 0.1667, 0.6667, 0.2359], ["C", 0.3333, 0.0, 0.2359], ["C", 0.1667, 0.1667, 0.2359], ["C", 0.3333, 0.5, 0.2359], ["C", 0.5, 0.8333, 0.2359], ["C", 0.5, 0.3333, 0.2359], ["C", 0.6667, 0.6667, 0.2359], ["C", 0.8333, 0.0, 0.2359], ["C", 0.6667, 0.1667, 0.2359], ["C", 0.8333, 0.5, 0.2359], ["C", 0.0, 0.8333, 0.2359], ["C", 0.0, 0.3333, 0.2359], ["H", 0.1667, 0.6667, 0.2595], ["H", 0.3333, 0.0, 0.2595], ["H", 0.1667, 0.1667, 0.2595], ["H", 0.3333, 0.5, 0.2595], ["H", 0.5, 0.8333, 0.2595], ["H", 0.5, 0.3333, 0.2595], ["H", 0.6667, 0.6667, 0.2595], ["H", 0.8333, 0.0, 0.2595], ["H", 0.6667, 0.1667, 0.2595], ["H", 0.8333, 0.5, 0.2595], ["H", 0.0, 0.8333, 0.2595], ["H", 0.0, 0.3333, 0.2595], ["O", 0.032, 0.6533, 0.9123], ["O", 0.0204, 0.0161, 0.963], ["O", 0.8553, 0.8471, 0.6911], ["O", 0.1581, 0.8361, 0.6415], ["Ga", 0.5253, 0.5364, 0.8355], ["O", 0.223, 0.0263, 0.9103], ["Ga", 0.3421, 0.0089, 0.6621], ["Ga", 0.6559, 0.3058, 0.6774], ["O", 0.881, 0.3451, 0.8028], ["O", 0.7289, 0.2191, 0.8552], ["O", 0.3759, 0.5528, 0.7426], ["O", 0.8373, 0.1746, 0.64], ["O", 0.9945, 0.8267, 0.8501], ["O", 0.2094, 0.4071, 0.8026], ["Ga", 0.9067, 0.3928, 0.8438], ["O", 0.0878, 0.5853, 0.839], ["Ga", 0.996, 0.8465, 0.6643], ["Ga", 0.3014, 0.1491, 0.7158], ["O", 0.6753, 0.4744, 0.6943], ["O", 0.3538, 0.8604, 0.6875], ["O", 0.3568, 0.8078, 0.9172], ["O", 0.8215, 0.3058, 0.6909], ["O", 0.5429, 0.2171, 0.7885], ["Ga", 0.1938, 0.9791, 0.8476], ["Ga", 0.438, 0.202, 0.8201], ["O", 0.7032, 0.4946, 0.9151], ["O", 0.5285, 0.3733, 0.8415], ["Ga", 0.6835, 0.038, 0.8444], ["Ga", 0.2236, 0.5331, 0.8348], ["Ga", 0.8399, 0.8447, 0.8396], ["O", 0.969, 0.1226, 0.7925], ["O", 0.993, 0.7041, 0.7018], ["O", 0.1104, 0.4656, 0.691], ["Ga", 0.504, 0.8364, 0.6639], ["O", 0.4976, 0.6886, 0.6911], ["O", 0.8394, 0.6734, 0.9637], ["Ga", 0.8751, 0.295, 0.7284], ["O", 0.5274, 0.6752, 0.914], ["O", 0.3331, 0.6875, 0.6414], ["Ga", 0.7208, 0.2722, 0.7779], ["Ga", 0.372, 0.5353, 0.7815], ["O", 0.8477, 0.1667, 0.9622], ["O", 0.2214, 0.841, 0.8681], ["O", 0.1714, 0.1407, 0.8595], ["O", 0.4991, 0.9903, 0.9649], ["O", 0.4355, 0.8553, 0.7471], ["O", 0.8038, 0.6729, 0.7456], ["Ga", 0.7042, 0.6896, 0.7764], ["O", 0.4873, 0.1453, 0.6904], ["O", 0.0439, 0.3528, 0.7482], ["O", 0.6496, 0.8348, 0.9636], ["O", 0.8248, 0.8403, 0.7996], ["Ga", 0.5021, 0.7421, 0.729], ["O", 0.4314, 0.3527, 0.902], ["Ga", 0.1812, 0.6946, 0.9395], ["O", 0.1674, 0.3293, 0.9637], ["Ga", 0.5193, 0.1542, 0.9465], ["Ga", 0.5437, 0.512, 0.926], ["O", 0.1474, 0.3137, 0.6404], ["O", 0.6618, 0.3337, 0.6391], ["O", 0.3101, 0.2885, 0.6904], ["Ga", 0.0307, 0.6773, 0.8687], ["O", 0.3272, 0.8996, 0.8019], ["O", 0.3194, 0.1489, 0.6393], ["O", 0.3189, 0.6682, 0.9644], ["Ga", 0.172, 0.9959, 0.9476], ["O", 0.6489, 0.9832, 0.8048], ["Lu", 0.6438, 0.632, 0.6687], ["O", 0.3769, 0.0631, 0.7395], ["O", 0.1686, 0.8358, 0.9646], ["O", 0.8462, 0.5016, 0.8651], ["O", 0.2406, 0.0901, 0.8041], ["O", 0.5425, 0.5381, 0.7943], ["O", 0.6404, 0.9696, 0.699], ["O", 0.4874, 0.989, 0.6399], ["O", 0.6628, 0.3208, 0.9637], ["O", 0.8444, 0.6915, 0.6412], ["Ga", 0.2773, 0.9766, 0.7733], ["O", 0.0901, 0.9183, 0.7587], ["Ga", 0.7842, 0.9926, 0.7736], ["Lu", 0.2111, 0.3798, 0.717], ["O", 0.9996, 0.1778, 0.6896], ["Ga", 0.8682, 0.5623, 0.9373], ["Ga", 0.1034, 0.0904, 0.774], ["O", 0.6326, 0.8, 0.76], ["Ga", 0.825, 0.5482, 0.7204], ["O", 0.842, 0.0105, 0.855], ["Ga", 0.4826, 0.9958, 0.7168], ["Ga", 0.0102, 0.1845, 0.9455], ["Ga", 0.9775, 0.3184, 0.6634], ["Ga", 0.517, 0.7247, 0.8759], ["O", 0.3793, 0.5521, 0.8569], ["O", 0.2245, 0.2162, 0.7462], ["O", 0.649, 0.8233, 0.6413], ["Ga", 0.4623, 0.8581, 0.7895], ["O", 0.4945, 0.4971, 0.9639], ["O", 0.7478, 0.1394, 0.754], ["Lu", 0.6223, 0.3276, 0.8796], ["O", 0.5323, 0.9011, 0.8681], ["O", 0.5299, 0.1281, 0.9077], ["O", 0.0677, 0.1912, 0.9073], ["Ga", 0.9512, 0.8462, 0.7285], ["Ga", 0.1714, 0.1734, 0.6618], ["Ga", 0.0242, 0.3154, 0.7876], ["O", 0.4977, 0.4947, 0.6394], ["O", 0.3455, 0.1505, 0.9643], ["Ga", 0.4896, 0.7893, 0.9421], ["O", 0.3859, 0.6777, 0.8061], ["O", 0.0171, 0.0051, 0.6404], ["Ga", 0.8337, 0.0102, 0.7007], ["O", 0.8063, 0.4084, 0.7463], ["O", 0.0054, 0.528, 0.962], ["O", 0.8969, 0.9901, 0.7394], ["O", 0.0479, 0.3396, 0.8521], ["O", 0.6602, 0.705, 0.8544], ["Ga", 0.2523, 0.2013, 0.8972], ["Lu", 0.1536, 0.6588, 0.6725], ["Ga", 0.3975, 0.9546, 0.8868], ["O", 0.4042, 0.0988, 0.8548], ["O", 0.0066, 0.4945, 0.6405], ["O", 0.1727, 0.0036, 0.6866], ["Ga", 0.0159, 0.1691, 0.8662]]}, "definitions": "The barrier for holes is the channel's valence edge less the insulator's, and that for electrons is the insulator's conduction edge less the channel's. By our own rule, the glass's valence edge passes over one filled level for every 20 anions, which in oxides usually puts it 0.2 to 0.7 eV under the highest, and with nitrogen can put it further. Its conduction edge passes over up to as many empty levels that are spread over fewer than ten atoms.", "run_times": ["r²SCAN and HSE06 on the channel's crystal (8 atoms): 8 s on 16 vCPUs (Intel Xeon).", "melt, quench and vibrations of the glass with PET-MAD, 6 runs (120 atoms): 2,137 to 2,236 s each on 4 vCPUs (AMD EPYC).", "r²SCAN relaxation of the glass in the DFT code, 6 runs (120 atoms): 237 to 424 s each on 16 vCPUs (AMD EPYC, Intel Xeon).", "levels of the glass in the DFT code, once with HSE06 and twice with dielectric-dependent PBE0, 6 runs (120 atoms): 476 to 861 s each on 16 vCPUs (AMD EPYC, Intel Xeon).", "melt and quench of the insulator on the channel with PET-MAD, 10 runs (290 atoms): 1,416 to 2,298 s each on 16 vCPUs (AMD EPYC).", "r²SCAN relaxation of the stack in the DFT code, 10 runs (386 atoms): 205 to 427 s each on 16 vCPUs (Intel Xeon)."]}